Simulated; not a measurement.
{"formula": "Na2TcF6", "space_group": "P-3m1", "property": "lattice thermal conductivity", "of": {"temperature_K": 300}, "method": {"name": "harmonic phonons by finite displacements in r²SCAN", "program": "Our DFT code for the forces and phonopy 4.13 for the interpolation, with our own scripts for the force constants and sums", "known_error": "In our tests of r²SCAN, 11 of 136 crystals with a measured structure had an imaginary mode, and in 7 crystals whose lowest mode was at 20i to 73i cm⁻¹, VASP's lay within 9 cm⁻¹ of it."}, "notes": ["Its magnetic state has less symmetry than its space group, as has any distortion that comes with it, which can split modes, and where it makes two kinds of one named point, the softer is listed.", "The remaining notes are on the crystal's structure and ground state.", "r²SCAN can choose the wrong magnetic order, or give one to a crystal that really has none."], "caution": "Some of these results are doubtful; see the notes after them.", "values": {"conductivity_W_per_m_K": null}, "structure": {"cell": {"a": 5.543, "c": 4.332}, "sites": [["Na", "2d", "1/3", "2/3", 0.3456], ["Tc", "1a", 0, 0, 0], ["F", "6i", 0.1695, 0.8305, 0.7575]], "relaxed_in": "r²SCAN", "starting_structure": "a calculated one from the Materials Project"}, "ground_state": {"method": "r²SCAN", "program": "our DFT code", "energy_above_hull_meV_per_atom": 85, "magnetic_order": "antiferromagnetic"}, "notes_on_the_results": {"notes": ["No conductivity was calculated, since the Boltzmann equation needs every phonon to be real.", "There are imaginary modes at 6 of the 6 wavevectors that were calculated. The lowest calculated mode is 121i cm⁻¹ at Γ. It has 100% of its kinetic energy on F, and moves the atoms mostly perpendicular to c. F moves furthest. So the crystal would distort at 0 K, unless zero-point motion prevents it. Heat can make such a structure stable, which harmonic phonons can't show.", "The remaining notes are on the crystal's structure and ground state.", "The crystal lies 85 meV per atom above another structure of this formula, one from OQMD in space group P4_2/mnm.", "Without a U, the gap in r²SCAN of a compound with moments on an open d shell can be several times too narrow."]}, "run_times": {"this_property": ["Our DFT code, r²SCAN single point, 78 runs (spin-polarised): from 13 s (18 atoms, 96 k-points) to 48 s (36 atoms, 48 k-points) on 16 vCPUs (AMD EPYC), summing to 34 min.", "Our DFT code, PBEsol+U single point (18 atoms, 45 k-points, spin-polarised): 10 s on 4 vCPUs (AMD EPYC).", "Our DFT code, PBEsol+U single point (18 atoms, 192 k-points, spin-polarised): 12 s on 16 vCPUs (AMD EPYC).", "Our DFT code, PBEsol+U relaxation, 2 runs (18 atoms, spin-polarised): 8 s (50 k-points, 2 steps) and 15 s (45 k-points, 17 steps) on 16 vCPUs (AMD EPYC).", "Our DFT code, PBEsol+U single point with band energies, 2 runs (18 atoms, 192 k-points, spin-polarised): 14 s (bands at 44 k-points) and 19 s (bands at 78 k-points) on 16 vCPUs (AMD EPYC).", "Our DFT code, PBEsol+U DFPT permittivity and Born charges with their ground state (18 atoms, 50 k-points, further k-points of its own for the field's response, spin-polarised): 28 s on 16 vCPUs (AMD EPYC).", "phonopy, phonon spectrum and thermal properties from given force constants (9 atoms): 4 s on 4 vCPUs (AMD EPYC).", "phonopy, phonon density of states from given force constants (9 atoms): 2 s on 4 vCPUs (AMD EPYC).", "Together these used 9.4 vCPU-hours."]}}